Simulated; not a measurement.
{"formula": "SrSc4Mg5", "space_group": "P4/mmm", "property": "plasma frequency and Fermi velocity", "method": {"name": "r²SCAN", "program": "The DFT code and BoltzTraP2 26.3.1", "known_error": "In our tests on 28 metals, its plasma frequencies missed the measured ones by 13% in the median and were mostly too high, most of all in the magnets Fe and FeSn, at 1.7 and 2.6 times the measured."}, "notes": ["BoltzTraP2 interpolated the bands from 9864 irreducible k-points. The sums over the Fermi surface are at 300 K, without spin–orbit coupling. The plasma frequency is Drude's, unscreened. All electrons are taken to have one mean free path λ, which isn't calculated. Correlations that make electrons heavier are left out.", "These are the figures of the magnetic order that is given, and can change much with that order."], "caution": "The crystal's structure or ground state is in some doubt; see the notes after the results.", "values": {"plasma_frequency_eV": 2.86, "rms_fermi_velocity_1e5_m_per_s": 3.04, "resistivity_times_mean_free_path_1e-16_ohm_m2": 20.1, "lowest_plasma_frequency_eV": 2.1, "highest_plasma_frequency_eV": 3.18, "resistivity_times_mean_free_path_along_best_axis_1e-16_ohm_m2": 16.8, "resistivity_times_mean_free_path_along_worst_axis_1e-16_ohm_m2": 33.0, "spin_polarisation_of_current_percent": 12}, "structure": {"cell": {"a": 3.666, "c": 19.027}, "sites": [["Sr", "1a", 0, 0, 0], ["Sc", "2g", 0, 0, 0.2228], ["Sc", "2g", 0, 0, 0.4076], ["Mg", "1d", 0.5, 0.5, 0.5], ["Mg", "2h", 0.5, 0.5, 0.1305], ["Mg", "2h", 0.5, 0.5, 0.3147]], "relaxed_in": "r²SCAN", "starting_structure": "a calculated one from the Alexandria database"}, "ground_state": {"method": "r²SCAN", "program": "dft", "energy_above_hull_meV_per_atom": 42, "magnetic_order": "ferrimagnetic", "kind_of_order_is_decided_in_this_method": false}, "notes_on_the_results": {"notes": ["The plasma frequency is 3.18 eV in the ab plane and 2.10 along c, with a root mean square of 2.86.", "The resistivity times λ is 16.8 × 10⁻¹⁶ Ω m² in the ab plane and 33.0 along c, with a harmonic mean of 20.1.", "The mean plasma frequency is 2.14 eV for the majority spin and 1.90 eV for the minority spin, which add in squares. In these sums the two spins have 0.42 and 0.45 states per eV and atom, with root-mean-square velocities of 3.28 and 2.80 × 10⁵ m/s. With one relaxation time, the current's spin polarisation is 12%, in favour of the majority spin.", "The remaining notes are on the crystal's structure and ground state.", "The magnetic order is undecided, since the lowest states are too close to rank with confidence. DFT often gives a metal weak moments that the real one lacks, so this one's may not be real."]}, "run_times": {"this_property": ["r²SCAN single point with band energies, 35 runs (20 atoms, 200 k-points, spin-polarised): from 79 s (bands at 42 k-points) to 3.8 min (bands at 609 k-points) on 16 vCPUs (AMD EPYC), summing to 98 min.", "BoltzTraP2, band interpolation and Boltzmann transport, 5 runs (20 atoms): from 3 s (32 bands, 42 irreducible k-points) to 17 s (37 bands, 1,332 irreducible k-points) on 4 vCPUs (AMD EPYC), summing to 38 s.", "BoltzTraP2, band interpolation and Boltzmann transport, 2 runs (20 atoms, 37 bands): 99 s (3,653 irreducible k-points) and 6.7 min (9,864 irreducible k-points) on 32 vCPUs (AMD EPYC).", "Together these used 31 vCPU-hours."]}}